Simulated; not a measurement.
{"formula": "BaCo2Si2", "space_group": "I4/mmm", "property": "relaxed structure and formation energy", "method": {"name": "r²SCAN", "program": "dft", "known_error": "On alloys and other crystals with few anions or none in our tests, it missed measured formation enthalpies by 0.05 eV per atom and volumes by 1.5% on average. Its competing phases and elements may have used any of our builds. Put on one zero, their energies agreed within 0.13 meV per atom in nine of ten, but about one magnetic run in fifty ended in another state."}, "notes": ["A learned potential took the relaxation's first steps, and DFT finished it. No distortion of lower symmetry was looked for, except any that an order of spins or orbitals brings, so the crystal may be unstable against one.", "The hull is built from a list of measured and predicted phases of these elements, in the same method. Most of those were relaxed by a learned potential and then loosely by DFT, which in a few left the potential's cell as it was.", "In our tests the cohesive energies of 22 transition metals missed by 0.4 eV per atom on average, and a compound carries its elements' errors in proportion.", "The states at the Fermi level are averaged over about 0.1 eV.", "The formation energy is relative to bcc Ba, ferromagnetic fcc Co (lower in r²SCAN than its usual form) and diamond Si.", "r²SCAN puts the magnetic metals Cr, Fe and Co too low in energy beside many of their compounds, so one that has been made can seem unstable, most of all where that element is among its competing phases. In our tests, the formation energies of CoSb, Co₂P, Zr₂Co, HfCo₂, FeGe, FeSi and Cr₃Si lay about 0.1 to 0.2 eV per atom above measured ones, but those of Pt's alloys with Cr or Fe (CrPt₃, FePt, FePt₃ and Fe₃Pt) lay about as far below."], "structure": {"cell": {"a": 3.899, "c": 12.283}, "sites": [["Ba", "2a", 0, 0, 0], ["Co", "4d", 0, 0.5, 0.25], ["Si", "4e", 0, 0, 0.3376]], "relaxed_in": "r²SCAN", "before_relaxation": {"source": "a calculated one from the Open Quantum Materials Database", "space_group": "I4/mmm", "cell": {"a": 3.945, "c": 12.117}, "sites": [["Ba", "2a", 0, 0, 0], ["Co", "4d", 0, 0.5, 0.25], ["Si", "4e", 0, 0, 0.3392]]}}, "values": {"formation_energy_eV_per_atom": -0.408, "energy_above_hull_meV_per_atom": 24, "cohesive_energy_eV_per_atom": 4.57, "band_gap_eV": 0.0, "states_at_fermi_level_per_eV_per_atom": 0.29, "unenhanced_sommerfeld_coefficient_mJ_per_K2_per_mol_of_atoms": 0.69, "density_g_per_cm3": 5.54, "volume_Å3_per_atom": 18.68, "magnetic_order": "none", "dimensions_of_bonding": 3, "is_polar": false, "nearest_neighbours_Å": {"Co–Si": 2.23, "Ba–Si": 3.4}, "neighbours": {"Ba": "8 Si at 3.40 Å, 8 Co at 3.64 Å and 4 Ba at 3.90 Å", "Co": "4 Si at 2.23 Å, 4 Co at 2.76 Å and 4 Ba at 3.64 Å", "Si": "4 Co at 2.23 Å and 4 Ba at 3.40 Å"}, "shortest_distances_of_other_pairs_Å": {"Si–Si": 3.5}, "lowest_mixture_of_other_formulas": [{"formula": "BaCoSi", "space_group": "P4/nmm", "share_of_atoms": 0.6, "formation_energy_eV_per_atom": -0.401, "structure_is_by_analogy": true}, {"formula": "CoSi", "space_group": "P2_13", "share_of_atoms": 0.4, "formation_energy_eV_per_atom": -0.479, "structure_is_from": "the Materials Project"}], "energy_above_that_mixture_meV_per_atom": 24}, "notes_on_the_results": {"notes": ["Another structure of this formula, one built by analogy with a form of BaRh₂Si₂, in space group P2_1/c, lies 24 meV per atom above the crystal.", "The relaxed crystal is itself among the listed phases, one built by analogy with a form of BaCo₂Ge₂.", "No lower state came from starting with parallel or opposed spins.", "Its electrons could fill whole bands, but these overlap the next by at least 1.28 eV."]}, "run_times": {"relaxation_and_ground_state": ["The learned potential PET-OMat, first guess at the structure, which DFT may not use (5 atoms): 9 s on 4 vCPUs (Intel Xeon).", "r²SCAN single point, 11 runs: from 5 s (5 atoms, 392 k-points, light settings) to 18 s (10 atoms, 200 k-points, spin-polarised, light settings) on 4 vCPUs (AMD EPYC), summing to 2.0 min.", "r²SCAN relaxation (5 atoms, 400 k-points, 5 steps): 10 s on 4 vCPUs (AMD EPYC).", "r²SCAN single point with band energies (5 atoms, 512 k-points, bands at 210 k-points): 19 s on 4 vCPUs (AMD EPYC).", "Together these used 11 vCPU-minutes."]}}